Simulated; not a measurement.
{"formula": "Pd4S", "space_group": "P-42_1c", "property": "surface energy and work function", "of": {"face": "(1 0 1)", "terminations": ["Pd, with 2 S at 0.28 Å beneath it as cut", "Pd, with Pd at 0.75 Å and 2 Pd at 1.16 Å beneath it as cut"]}, "method": {"name": "r²SCAN on a slab", "program": "dft", "known_error": "In our r²SCAN tests, work functions were 0.2 eV too low on average and up to 0.7 (37 faces of 16 crystals), and five elements' mean surface energies within 21% of measurement; compounds' are untested."}, "notes": ["The surface stress is rough: in our test on one face of a metal, it went from 0.8 to 1.9 N/m with the mesh and the thickness.", "The cut breaks 33.1 Pd–Pd (2.78 to 2.97 Å) and 15.3 Pd–S (2.34 to 2.49 Å) bonds per nm², for the two new faces together.", "The slab's two sides differ, so its energy and stress are their means, and any pair of numbers is in the order of the terminations.", "The slab is bare and stoichiometric. A learned potential (PET-OMat) chose its cut and starting positions, from which r²SCAN relaxed it, with its middle held. A reconstruction may have been missed, and no other thickness was tried."], "structure": {"cell": {"a": 5.151, "c": 5.616}, "sites": [["Pd", "8e", 0.1485, 0.2678, 0.3422], ["S", "2a", 0, 0, 0]], "relaxed_in": "r²SCAN", "starting_structure": "a calculated one from the Materials Project", "slab": {"atoms": 30, "thickness_A": 11.4, "surface_cell": {"a": 5.15, "b": 7.62, "gamma": 90.0}}}, "values": {"mean_surface_energy_J_per_m2": 1.31, "work_function_eV": [5.1, 4.82], "mean_tensile_surface_stress_averaged_over_directions_N_per_m": 1.4, "outer_atoms_move_out_from_slab_middle_A": [{"Pd": -0.22}, {"Pd": -0.36}]}, "ground_state": {"method": "r²SCAN", "program": "dft", "energy_above_hull_meV_per_atom": 0, "magnetic_order": "none"}, "notes_on_the_results": {"notes": ["Another cut of this face gives 1.31 J/m², as the mean of its two sides.", "Another cut of this face gives 1.34 J/m²."]}, "run_times": {"this_property": ["The learned potential PET-OMat, first guess at the structure, which DFT may not use (10 atoms): 9 s on 4 vCPUs (AMD EPYC).", "The learned potential PET-OMat, screening and relaxations of candidate slabs, 3 runs (at most 112 atoms): from 45 s (1 face) to 5.8 min (12 faces) on 16 vCPUs (Intel Xeon), summing to 7.9 min.", "r²SCAN relaxation in a fixed cell, 7 runs (cell with vacuum): from 7.1 min (30 atoms, 35 k-points, 6 steps) to 36 min (60 atoms, 21 k-points, 17 steps) on 16 vCPUs, summing to 2.1 h.", "r²SCAN single point, 14 runs: from 14 s (10 atoms, 1,452 k-points) to 21 min (60 atoms, 48 k-points, cell with vacuum) on 16 vCPUs, summing to 58 min.", "Together these used 52 vCPU-hours.", "These runs were for 7 cuts of its faces together."]}}